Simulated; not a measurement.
{"step": "SiH2I2* → SiH2I* + I*", "covered_by": "F*, 25 in the cell, or 16.3 a nm²", "face": "NbSi₂(10-12)", "about": "Part of a network of reactions for the thermal atomic layer deposition of NbSi2 on itself. The slab was cut from the crystal at rev-vdW-DF2's lattice (a = 4.810, c = 6.607 Å), and is 7.6 Å thick, with its lowest 52% of atoms held and Si outermost. In rev-vdW-DF2 it had the lowest surface energy, by only 1 to 3%, of 24 endings of 6 low-index faces that aren't polar, each in its smallest cell, at chemical potentials midway between those of the film's equilibria with its two neighbouring solids. In rev-vdW-DF2's tests of this slab with Cl, CO and an adatom, a finer k-mesh than the energies' moved an energy of adsorption by up to 0.006 eV (0.5%), a wider cell (where the site was the same) by 0.01 eV (1.0%), and more held layers by 0.03 eV (2.5%), where the percentages are of those energies' mean size.", "method": "Plane-wave PAW DFT in our DFT code. rev-vdW-DF2 made the structures and vibrations, from starts that learned potentials proposed, and r²SCAN+rVV10, optB88-vdW and RPBE are single points on those structures. optB88-vdW is close kin to rev-vdW-DF2, so their agreement shows little. RPBE has no dispersion, so it binds large fragments too weakly, to the slab and to each other. A star marks what is adsorbed. Energies are electronic, with no zero-point energy unless they say so. PET-MAD ran with D3 dispersion. The slab is Nb27Si60, with its lowest 45 atoms held, in a cell of 1.53 nm² by 27.5 Å, with a dipole correction. Its k-mesh is 2×2 shifted for structures and 3×3 shifted for energies, which are extrapolated from a Gaussian smearing of 0.2 eV. Each energy had a search for lower electronic states. rev-vdW-DF2's also tested for a magnet, and the other methods have spin only where it found one. In a bond or a structure the slab's atoms are marked (s) and the layer's (l), and z is from the slab's highest atom under the layer alone. Atoms count as bonded within 1.22 times the sum of their covalent radii plus 0.1 Å, and hollows of different stacking aren't told apart. Wavenumbers are with the slab held still, so by the reduced mass the stretch of a bond to one of its atoms is too low, by up to about half where that atom is much the lighter. The layer is held still too, so the stretch of a heavy atom's bond to one of its light atoms can be several times too low. The layer's copies are spectators, and whatever the equation names is added to them. Every structure has that same count, which stay whole on the slab but are arranged anew, and its energy is taken against the layer alone, as its own search arranged it, which needn't be the lowest way. What is added can squeeze the spectators into the rest of a small cell, which can cost more than on a wide face at this coverage. Only a metal atom that is added, bare or in a complex, may bond to spectators, and not if one of its ligands is their like. Any other bond to one counts as another species, and so as another step. Whether such a layer would form, or last at a process's temperature, isn't tested here. Each reactant and product is at its lowest found, in a cell of its own with the whole layer. But SiH2I2* was sought by landing the free molecule, so a lower form may lie behind a barrier. A path may pass through such a form, and the values still count from the given one.", "the_layer_alone_in_rev-vdW-DF2": {"copies_by_their_bonds": {"F to 1 Si": 13, "F to 1 Nb and 1 Si": 10, "F to 2 Nb and 1 Si": 2}, "copies_under_a_slab_atom": 3, "it_rebuilds_the_face": "It moves atoms of the slab by up to about 1.6 Å."}, "search": "The learned potential PET-MAD began 18 scans and 40 guesses with the bonds half made, tried tops in 112 further arrangements of the spectators, and refined the lowest. DFT tried 1 of its lowest paths, and a lower one may exist. Moves between sites, of the spectators too, are taken to be faster than the step.", "known_errors": ["Against 15 barriers of small molecules on Ru, Rh, Ir and NiAl, derived from measurements (three are those of functionals that match molecular beams, one of them RPBE), the mean absolute error was 0.41 eV (46% of the mean size) in rev-vdW-DF2, 0.50 (55%) in r²SCAN+rVV10, 0.35 (39%) in optB88-vdW and 0.16 (18%) in RPBE. On average rev-vdW-DF2 put the 7 from the gas 0.56 eV (77%) too low, the 5 splittings on the surface 0.29 eV (31%) too low and the 3 recombinations 0.28 eV (22%) too high. In rev-vdW-DF2, 29 differences between them of over 0.2 eV (0.87 on average) were 58% off, and 86% had the right sign. So rev-vdW-DF2 missed our pass mark (0.2 eV and 25%, with differences under 50% off and 85% right in sign). RPBE met it. Trends between faces are barely tested. No measured case had a halogen, a precursor or a large ligand, or was on Mo or a silicide.", "That check is of clean faces. Among spectators only two values were checked, water's binding among O on Ru and CO's barrier to burning among O on Rh (with 0.44 of a layer, against the measured 0.5), and the mean absolute error was 0.18 eV (20% of the mean size) in rev-vdW-DF2, 0.33 (37%) in r²SCAN+rVV10, 0.18 (21%) in optB88-vdW and 0.27 (30%) in RPBE. These are too few for a pass.", "A lower arrangement may exist. A fragment that is no step's reactant has seldom had such a start.", "Of 161 random states and tops on covered faces, a search twice as long from another seed found one lower by over 0.1 eV for 29 (18%), by 1.12 eV at most, and only a higher one for 25. It found one for 1 of the 2 that had none.", "In 14 random cases with no spin in the narrower cells, VASP's r²SCAN+rVV10 gave the saddles' heights over their two ends within 0.008 eV of this program's on average (1.0% of their mean size), and 0.04 eV at worst."], "outcome": "On the lowest proposed path DFT couldn't converge this step's saddle, so the barrier is only an estimate, which may be too high or too low. The top is no stationary point: DFT relaxed it with its reacting coordinates held where PET-MAD's path was highest, and with springs on any other bond within the adsorbate that was about to part. ", "top_above_the_reactants_eV": {"clean": {"rev-vdW-DF2": 0.02, "r²SCAN+rVV10": 0.0, "optB88-vdW": 0.02, "RPBE": 0.06}}, "top_above_the_free_molecule_eV": {"clean": {"rev-vdW-DF2": -1.55, "r²SCAN+rVV10": -1.6, "optB88-vdW": -1.48, "RPBE": -0.3}}, "top_above_the_products_eV": {"clean": {"rev-vdW-DF2": 0.84, "r²SCAN+rVV10": 0.86, "optB88-vdW": 0.71, "RPBE": 0.87}}, "reaction_energy_eV": {"covered": {"r²SCAN+rVV10": 1.12, "optB88-vdW": 0.81, "RPBE": 2.03, "signs": "agree"}, "clean": {"rev-vdW-DF2": -0.83, "r²SCAN+rVV10": -0.85, "optB88-vdW": -0.69, "RPBE": -0.81}}, "in_rev-vdW-DF2": {"apart": {"SiH2I2*": "it lies clear of the slab", "I*": "I to 1 Si", "SiH2I*": "Si to 1 Si"}, "at_the_top": {"bonds_to_the_slab_Å": {"I5–Si(s)": [2.48]}, "own_bonds_Å": {"I1–Si2": 2.41, "Si2–H3": 1.49, "Si2–H4": 1.49}, "bader_charge_e": -0.0, "bader_charges_e": {"I1": -0.44, "Si2": 1.96, "H3": -0.58, "H4": -0.59, "I5": -0.35}, "work_function_eV": {"the_layer_alone": 6.32, "with_it": 5.47}, "moment_of_the_cell_μB": 0.65, "wavenumbers_cm-1": "18i 13 17 40 43 66 73 142 182 358 511 563 864 2134 2194", "to_the_nearest_spectators_Å": ["I5–F(l) 3.09", "I5–F(l) 3.18", "Si2–F(l) 3.21"], "structure_Å": "I1 0.00 0.00 4.70; Si2 -1.60 -0.94 3.15; H3 -2.70 0.00 2.83; H4 -2.00 -2.33 3.50; I5 1.93 -3.01 1.91; Si(s) 0.36 -3.19 0.00; F(l) -0.94 -3.58 0.90; F(l) 3.26 -2.73 -0.96; F(l) -0.87 1.60 1.34"}}, "notes": ["SiH2I2* is bound differently on the clean face (I to 2 Nb and 1 Si; Si to 1 Si; I to 1 Nb), so the two faces' values are of unlike states.", "The two faces' tops are bound in unlike ways, so their difference includes a change of path.", "In RPBE the reactant lies above the free molecule at this structure, so barriers and rates from that state mean little there."], "doubts": ["Some of these results are doubtful; see the notes after them."], "notes_on_the_results": {"doubts": ["SiH2I2*, with the layer, moves an atom of the slab by about 1.56 Å, so it doesn't simply lie on the face as that was cut.", "On PET-MAD 41 of 112 starts of SiH2I2* broke up, so it may split where it reaches the slab, as most of those starts put it in a ready hole in the layer. Its state is only the lowest that stayed whole.", "In rev-vdW-DF2 3 of 5 starts of SiH2I2* on the clean face didn't stay as they were. The lowest of those became SiHI* + H* + I*, 0.62 eV below the given state, which may be short-lived.", "On PET-MAD 29 of 112 starts of SiH2I2* on the clean face broke up, so it may split as it lands. Its state is only the lowest that stayed whole.", "I*, with the layer, moves an atom of the slab by about 1.63 Å, so it doesn't simply lie on the face as that was cut.", "SiH2I*, with the layer, moves an atom of the slab by about 1.59 Å, so it doesn't simply lie on the face as that was cut.", "In rev-vdW-DF2 2 of 6 starts of SiH2I* didn't stay as they were. The lowest of those moved an atom of the surface by 2.3 Å, 0.42 eV below the given state, which may be short-lived.", "SiH2I* on the clean face is 0.26 eV higher in rev-vdW-DF2 in the lowest pose found with no bond past the usual limit.", "The top, with the layer, moves an atom of the slab by about 1.61 Å, so it doesn't simply lie on the face as that was cut."]}, "run_times": ["a search for a fragment's layers with the learned potential PET-MAD (123 atoms): 4,929 s on 16 vCPUs (AMD EPYC).", "anneals by molecular dynamics, and relaxations with a learned potential, and not DFT (112 atoms): 161 s on one shared H100.", "relaxations with a learned potential, and not DFT (112 atoms): 2 s on one shared H100.", "rev-vdW-DF2 relaxation of a slab in our DFT code, 5 runs (112 atoms): 68 to 183 s each on 16 vCPUs (AMD EPYC, Intel Xeon).", "rev-vdW-DF2 single point on a slab in our DFT code, with a search for lower electronic states, 4 runs (112 to 117 atoms): 45 to 2,132 s each on 16 vCPUs (AMD EPYC, Intel Xeon).", "a search for a fragment's poses with the learned potential PET-MAD (92 atoms): 843 s on 16 vCPUs (AMD EPYC).", "a search for a step's saddles with the learned potential PET-MAD, 2 runs (92 to 117 atoms): 706 to 3,510 s each on 16 vCPUs (AMD EPYC, Intel Xeon).", "a search for a fragment's poses among spectators with the learned potential PET-MAD (117 atoms): 1,430 s on 16 vCPUs (AMD EPYC).", "rev-vdW-DF2 search for a saddle and its ends in our DFT code, with the learned potential PET-MAD choosing the steps, 2 runs (117 atoms): 2,786 to 3,143 s each on 16 vCPUs (AMD EPYC, Intel Xeon).", "r²SCAN+rVV10 single point on a slab in our DFT code, with a search for lower electronic states (112 atoms): 152 s on 16 vCPUs (AMD EPYC).", "optB88-vdW single point on a slab in our DFT code, with a search for lower electronic states (112 atoms): 56 s on 16 vCPUs (AMD EPYC).", "RPBE single point on a slab in our DFT code, with a search for lower electronic states (112 atoms): 42 s on 16 vCPUs (AMD EPYC).", "r²SCAN+rVV10 single point on a slab in our DFT code, with a search for lower electronic states, 2 runs (117 atoms): 190 to 885 s each on 32 vCPUs (AMD EPYC, Intel Xeon).", "optB88-vdW single point on a slab in our DFT code, with a search for lower electronic states, 2 runs (117 atoms): 348 to 466 s each on 32 vCPUs (AMD EPYC, Intel Xeon).", "RPBE single point on a slab in our DFT code, with a search for lower electronic states, 2 runs (117 atoms): 517 to 564 s each on 32 vCPUs (Intel Xeon).", "rev-vdW-DF2 force constants of an adsorbate by finite differences in our DFT code, 2 runs (117 atoms): 1,465 to 1,925 s each on 16 vCPUs (Intel Xeon).", "rev-vdW-DF2 single point on a slab in our DFT code, with a search for lower electronic states (117 atoms): 454 s on 32 vCPUs (Intel Xeon)."]}